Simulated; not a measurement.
{"formula": "Sr8Mn2FeN8", "space_group": "C2/m", "property": "plasma frequency and Fermi velocity", "method": {"name": "r²SCAN", "program": "The DFT code and BoltzTraP2 26.3.1", "known_error": "In our tests on 28 metals, its plasma frequencies missed the measured ones by 13% in the median and were mostly too high, most of all in the magnets Fe and FeSn, at 1.7 and 2.6 times the measured."}, "notes": ["BoltzTraP2 interpolated the bands from 432 irreducible k-points. The sums over the Fermi surface are at 300 K, without spin–orbit coupling. The plasma frequency is Drude's, unscreened. All electrons are taken to have one mean free path λ, which isn't calculated. Correlations that make electrons heavier are left out.", "These are the figures of the magnetic order that is given, and can change much with that order.", "The remaining notes are on the crystal's structure and ground state.", "r²SCAN can give a metal moments that are too large, or that the real one lacks, and can choose the wrong order."], "caution": "Some of these results are doubtful; see the notes after them.", "structure": {"cell": {"a": 18.745, "b": 5.308, "c": 7.527, "beta": 106.21}, "sites": [["Sr", "4i", 0.0964, 0, 0.4667], ["Sr", "4i", 0.1667, 0, 0.9667], ["Sr", "4i", 0.3008, 0, 0.6929], ["Sr", "4i", 0.472, 0, 0.2446], ["Mn", "4i", 0.3122, 0, 0.2929], ["Fe", "2a", 0, 0, 0], ["N", "4i", 0.0251, 0, 0.7825], ["N", "4i", 0.2247, 0, 0.3289], ["N", "4i", 0.3225, 0, 0.075], ["N", "4i", 0.3923, 0, 0.4864]], "relaxed_in": "r²SCAN", "starting_structure": "a calculated one from the Materials Project"}, "values": {"plasma_frequency_eV": 0.99, "rms_fermi_velocity_1e5_m_per_s": 1.79, "resistivity_times_mean_free_path_1e-16_ohm_m2": 94.9, "lowest_plasma_frequency_eV": 0.09, "highest_plasma_frequency_eV": 1.69, "resistivity_times_mean_free_path_along_best_axis_1e-16_ohm_m2": 33.5, "resistivity_times_mean_free_path_along_worst_axis_1e-16_ohm_m2": null, "spin_polarisation_of_current_percent": 100}, "ground_state": {"method": "r²SCAN", "program": "dft", "energy_above_hull_meV_per_atom": 0, "magnetic_order": "ferrimagnetic", "kind_of_order_is_decided_in_this_method": false}, "notes_on_the_results": {"notes": ["The plasma frequency is 1.69 eV along b, 0.31 along a and 0.09 normal to the ab plane, with a root mean square of 0.99.", "The resistivity times λ is 33.5 × 10⁻¹⁶ Ω m² along b, 612 along a and 9000 normal to the ab plane, with a harmonic mean of 94.9. A product of over 999 isn't given as a value, since it is only rough, and the k-mesh's noise can make it far too low.", "The mean plasma frequency is 0.99 eV for the spin of the positive moments and 0.00 eV for the spin of the negative moments, which add in squares. In these sums the two spins have 0.22 and 0.00 states per eV and atom. With one relaxation time, the current's spin polarisation is 100%, in favour of the spin of the positive moments.", "A plasma frequency under 0.2 eV may be mostly the k-mesh's noise.", "Its free electrons move almost only along one direction. Such a metal often opens a gap by a Peierls distortion, which needs a larger cell or less symmetry than the relaxation allows.", "The remaining notes are on the crystal's structure and ground state.", "The magnetic order is undecided, since the lowest states are too close to rank with confidence.", "Without a U, r²SCAN may turn an insulating nitride with moments into a metal: in our tests HSE06 opened a gap of over 0.3 eV in 12 of 40 such metals."]}, "run_times": {"this_property": ["r²SCAN single point with band energies, 5 runs (19 atoms, 288 k-points, spin-polarised): from 40 s (bands at 58 k-points) to 82 s (bands at 432 k-points) on 16 vCPUs (AMD EPYC), summing to 4.9 min.", "BoltzTraP2, band interpolation and Boltzmann transport, 3 runs (19 atoms, 7 bands): from 3 s (58 irreducible k-points) to 4 s (432 irreducible k-points) on 4 vCPUs (AMD EPYC), summing to 10 s.", "Together these used 79 vCPU-minutes."]}}